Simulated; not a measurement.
{"formula": "NiAuGa4", "space_group": "P4/mmm", "property": "Bader charges", "method": {"name": "r²SCAN, with Bader's analysis of the density", "program": "our DFT code", "known_error": "In our tests on over 100 crystals, our DFT code's and VASP's mean charges of an element differed by 0.01 e in the median, and by about 0.3 e at most, in perchlorates, where our DFT code's match a calculation with all the electrons."}, "notes": ["A Bader charge is not an oxidation state: in a salt it's usually smaller, and in an alloy it also counts how the atoms share the space.", "Our own script averages the atoms' charges, and gives any maximum of the density on a bond between two like atoms of a non-metal or metalloid to those atoms.", "Electrons between the atoms, as in an electride, count as an atom's unless the density has a maximum there.", "The values leave out spin–orbit coupling."], "values": {"mean_charges_e": {"Ni": -0.68, "Au": -1.03, "Ga": 0.43}, "mean_basin_volumes_Å3": {"Ni": 14.4, "Au": 24.6, "Ga": 15.3}}, "structure": {"cell": {"a": 4.008, "c": 6.237}, "sites": [["Ni", "1a", 0, 0, 0], ["Au", "1d", 0.5, 0.5, 0.5], ["Ga", "4i", 0, 0.5, 0.2188]], "relaxed_in": "r²SCAN", "starting_structure": "a calculated one from the Alexandria database"}, "ground_state": {"method": "r²SCAN", "program": "our DFT code", "energy_above_hull_meV_per_atom": 9, "magnetic_order": "none"}, "run_times": {"this_property": ["Our DFT code, r²SCAN single point with Bader charges (6 atoms, 864 k-points): 19 s on 4 vCPUs (AMD EPYC)."]}}